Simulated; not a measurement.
{"formula": "Na3Yb2CrO6", "space_group": "C2/m", "property": "orbital make-up of the electronic states", "method": {"name": "r²SCAN+U (U = 1 eV on Cr), with Löwdin's projections of the states", "program": "our DFT code", "known_error": "In our tests on eleven compounds of Cr to Ni, VASP's U, which acts on other orbitals than our DFT code's, gave the d states 1 to 9 points more of the valence edge, in one made the lowest empty state another band's, and moved the d states' centre up by up to 0.4 eV and the anion's p down by up to 0.6 in the five where those were compared, while another choice of orbitals often changes a share by 10 to 60% of itself."}, "notes": ["Our DFT code projects the states on free atoms' orbitals, made orthogonal by Löwdin's method, and our own script averages over energy, so counts and shares are approximate.", "A shell's centre is the mean energy of the middle 80% of its filled states, over all its element's atoms, and its marks are the means around their 10% and 90% points. Its count includes its share of the bonds, so a formally empty shell has one too.", "What a shell has below the lowest energy that is counted, as in the 2s bands of N, O and F, is left out, so its count can be short.", "Energies are from the valence-band top, and states are counted down to −12 eV. A shell may have gaps between its marks, so its centre is a mean and needn't be a level. Weight in a distant band can pull a mark far out, and the centre too.", "The U lowers the filled states of the shell that it acts on and raises the empty ones, so these figures depend on its size.", "The shares of the highest filled and the lowest empty state are means over any states that are degenerate with them. Those within 0.3 eV can differ, since a flatter band nearby can outweigh that state.", "The rest of the states lies in shells that aren't named, such as most elements' outer s, or in no orbital, as between the atoms. Most metals' empty p shells aren't projected on, so their neighbours' counts and shares take in part of that weight.", "The d shell of Yb is wide enough to take in part of the neighbours' states, so its weight in the filled states can be too high.", "These states are calculated without spin–orbit coupling, which would split Yb 4f.", "The remaining notes are on the crystal's structure and ground state.", "r²SCAN binds trivalent Yb too weakly, by about 0.6 eV for each Yb atom beyond its usual error, and divalent YbCl₂ by 0.4, in our tests against measurement. It also puts Yb's filled 4f levels too high, which narrows the gap of a compound of divalent Yb or closes it.", "Beside the open 4f shell of trivalent Ce, Eu or Yb, the gap in r²SCAN+U usually opens at the 4f levels, and was 4 to 8 times too narrow in our tests on five oxides.", "r²SCAN+U can choose the wrong magnetic order, or give one to a crystal that really has none."], "caution": "The crystal's structure or ground state is in some doubt; see the notes after the results.", "values": {"filled_shells": {"Yb 5d": {"electrons_per_atom": 1.3, "centre_eV": -3.19, "lower_mark_eV": -4.3, "upper_mark_eV": -1.7}, "Yb 4f": {"electrons_per_atom": 13.1, "centre_eV": -1.34, "lower_mark_eV": -2.6, "upper_mark_eV": -0.3}, "Cr 3d": {"electrons_per_atom": 4.1, "centre_eV": -1.88, "lower_mark_eV": -4.1, "upper_mark_eV": -0.1}, "O 2p": {"electrons_per_atom": 5.1, "centre_eV": -2.53, "lower_mark_eV": -3.9, "upper_mark_eV": -0.9}}, "shares_within_0.3_eV_of_the_valence_band_top_percent": {"Yb 4f": 48, "O 2p": 25, "Cr 3d": 24, "Yb 5d": 1, "the rest": 2}, "shares_within_0.3_eV_of_the_conduction_band_bottom_percent": {"Yb 4f": 89, "O 2p": 10, "the rest": 1}, "shares_of_the_highest_filled_state_percent": {"Yb 4f": 65, "O 2p": 33, "Yb 5d": 1, "the rest": 1}, "shares_of_the_lowest_empty_state_percent": {"Yb 4f": 94, "O 2p": 5, "the rest": 1}}, "structure": {"cell": {"a": 5.58, "b": 9.673, "c": 5.725, "beta": 108.75}, "sites": [["Na", "2a", 0, 0, 0], ["Na", "4g", 0, 0.3414, 0], ["Yb", "4h", 0, 0.167, 0.5], ["Cr", "2d", 0, 0.5, 0.5], ["O", "4i", 0.2559, 0, 0.7041], ["O", "8j", 0.2241, 0.3444, 0.7076]], "relaxed_in": "r²SCAN+U (U = 1 eV on Cr)", "starting_structure": "a calculated one from the Open Quantum Materials Database"}, "ground_state": {"method": "r²SCAN+U", "program": "our DFT code", "energy_above_hull_meV_per_atom": 42, "magnetic_order": "antiferromagnetic", "kind_of_order_is_decided_in_this_method": false}, "notes_on_the_results": {"notes": ["The remaining notes are on the crystal's structure and ground state.", "The magnetic order is undecided, since the lowest states are too close to rank with confidence.", "A further run with spin–orbit coupling ended with markedly other moments than the ground state's, which may or may not be the coupling's doing."]}, "run_times": {"this_property": ["Our DFT code, r²SCAN+U single point with density of states (24 atoms, 108 k-points, 720-point k-mesh for the density of states, spin-polarised): 4.3 min on 16 vCPUs (Intel Xeon)."]}}